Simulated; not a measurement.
{"formula": "La3CSb", "space_group": "Pm-3m", "property": "optical response and colour of a metal", "method": {"name": "r²SCAN+rVV10", "program": "dft", "known_error": "In our tests on 21 metals, its reflectance near 633 nm missed the measured one by 4 percentage points in the median, but by 19 to 28 in copper, TiN and AuAl₂, and in an earlier test by 38 in VN."}, "notes": ["The spectrum is that of independent particles, without local fields or spin–orbit coupling. The free electrons' damping isn't calculated, but taken as 0.1 eV. The transitions between bands are smeared by 0.1 eV, and their lifetimes, which would smooth peaks and dips, are left out.", "A reflectance is a flat surface's at normal incidence, and the colour is that of its mirror reflection in daylight. They and ε are means over polarisations. The film is free-standing and has that mean ε, and the sunlight is AM1.5G. The sphere is far smaller than the wavelength, and a value for a range is a mean over photon energy. The dip is the lowest clear local minimum from 390 to 750 nm, and its place is only rough.", "r²SCAN+rVV10 misplaces the f levels of La, so the transitions from or to them are unreliable.", "The lowest plasmon is taken as the first energy at which ε₁ rises through zero with an ε₂ under 2, or under 5 if that zero is sharp. The strongest peak of energy loss can lie far higher. Over 8 eV ε₁ often grazes zero, so the plasmon can be many eV wide, and another zero could have counted. Its energy hasn't been tested against measurement."], "values": {"unscreened_plasma_energy_of_free_electrons_eV": 4.24, "lowest_plasmon_eV": 11.08, "interband_onset_eV": null, "reflectance_percent": {"450 nm": 34, "550 nm": 28, "633 nm": 23, "650 nm": 24}, "permittivity_at_633_nm": {"ε1": 2.7, "ε2": 4.8}, "dip_in_reflectance": {"wavelength_nm": 620, "reflectance_percent": 23}, "interband_ε2": {"0.5 eV": 4.3, "0.75 eV": 33, "1 eV": 29, "1.25 eV": 12, "1.5 eV": 7.5, "2 eV": 4.6, "3 eV": 9.2, "5 eV": 9.2}, "colour_CIELAB": {"L*": 59, "a*": -1, "b*": -9, "C*": 9}, "sunlight_absorbed_by_an_opaque_piece_percent": 53, "daylight_through_a_10_nm_film_percent": 55, "absorption_of_a_small_sphere_in_water_um2_per_um3": {"400 to 700 nm": 14, "700 to 1350 nm": 14}, "mean_interband_ε2_from_800_to_2500_nm": 20}, "structure": {"cell": {"a": 5.165}, "sites": [["La", "3c", 0, 0.5, 0.5], ["C", "1b", 0.5, 0.5, 0.5], ["Sb", "1a", 0, 0, 0]], "relaxed_in": "r²SCAN+rVV10", "starting_structure": "a calculated one from the Alexandria database"}, "ground_state": {"method": "r²SCAN+rVV10", "program": "dft", "energy_above_hull_meV_per_atom": 58, "magnetic_order": "none"}, "notes_on_the_results": {"notes": ["The mean ε₁ first rises through zero at 0.66 eV, but with an ε₂ of 27 that is too damped to count as a plasmon. The lowest zero that is sharp, or has little loss, is the plasmon at 11.08 eV.", "Up to 8 eV, the mean ε₂ of the transitions between bands has local peaks of 39 at 0.9 eV and 15 at 3.5 eV. It is already over 1 at 0.3 eV, the lowest energy that is looked at, so no onset is given. A clear window, in which it stays under 1 just above the plasmon, is looked for only where the plasmon lies under 5 eV.", "Between 0.5 and 5 eV, a small sphere of it in water absorbs with its most prominent peak at 1.66 eV, where its cross-section for each volume is 33 μm² per μm³ and ε is −2.6 + 5.2i. By 5 eV that cross-section has risen further, to 58. The sphere's plasmon needs ε₁ near −3.5 and a small ε₂.", "The remaining notes are on the crystal's structure and ground state.", "The crystal lies 58 meV per atom above another structure of this formula, one from Alexandria in space group P6_3/mmc."]}, "run_times": {"this_property": ["r²SCAN+rVV10 single point with independent-particle optics (5 atoms, 500 k-points, 105 bands, k·p interpolation between the k-points): 29 s on 4 vCPUs (AMD EPYC)."]}}